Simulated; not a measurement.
{"formula": "PbFe2V2O8F2", "space_group": "C2/m", "property": "magnetic ordering temperature, exchange couplings and magnons", "method": {"name": "r²SCAN+U (U = 2.5 eV on Fe and 1 eV on V) fit to collinear orders' energies, with a classical Monte Carlo", "program": "The DFT code and UppASD 6.0.2", "known_error": "On oxides and fluorides with a U it was mostly too low, and came within a quarter of the measured ordering temperature for 7 of 9 in our first test but only 1 of 11 in a second, where it gave 0.1 to 2 times the measured one, and it was far too high for a ferromagnetic iodide."}, "notes": ["The couplings are from the energies of collinear orders, with the relaxed crystal held. 14 runs were made, in cells of up to 30 atoms. The k-meshes have 24 to 48 points.", "The Curie–Weiss temperature is much rougher than an ordering temperature, and can have the wrong sign where couplings compete.", "A coupling's neighbours are the number of such pairs that an atom of its first site has, on average.", "With the same couplings, quantum spins S would have mean-field and Curie–Weiss temperatures (S + 1)/S times as large as these classical ones.", "With a U the couplings and magnons may still be too strong. Classical spins order too low, which can hide that in the temperature.", "The values leave out spin–orbit coupling.", "The remaining notes are on the crystal's structure and ground state.", "In our tests on oxides, the gap in r²SCAN with a U missed measured ones by 0.5 eV on average, and was about as often too wide as too narrow.", "r²SCAN+U can choose the wrong magnetic order, or give one to a crystal that really has none."], "caution": "Some of these results are doubtful; see the notes after them.", "structure": {"cell": {"a": 9.14, "b": 6.14, "c": 7.779, "beta": 113.58}, "sites": [["Pb", "2a", 0, 0, 0], ["Fe", "4f", 0.25, 0.25, 0.5], ["V", "4i", 0.4314, 0, 0.2354], ["O", "4i", 0.2934, 0, 0.0228], ["O", "4i", 0.3275, 0, 0.3889], ["O", "8j", 0.0496, 0.2708, 0.2681], ["F", "4i", 0.165, 0, 0.5892]], "relaxed_in": "r²SCAN+U (U = 2.5 eV on Fe and 1 eV on V)", "starting_structure": "a calculated one from the Materials Project"}, "values": {"neel_temperature_K": 12, "mean_field_temperature_K": 37, "curie_weiss_temperature_K": -51, "model_keeps_the_order": true, "magnon_bandwidth_meV": 3.9, "fastest_magnon_speed_km_per_s": 1.6, "mean_spins_with_what_they_induce_μB": {"Fe": 5.0}, "chief_couplings": [{"pair": "Fe–Fe", "distance_Å": 3.07, "neighbours": 2, "spins": "opposed", "J_meV": -3.81}, {"pair": "Fe–Fe", "distance_Å": 4.57, "neighbours": 2, "spins": "opposed", "J_meV": -1.91}, {"pair": "Fe–Fe", "distance_Å": 5.51, "neighbours": 2, "spins": "parallel", "J_meV": -0.52}, {"pair": "Fe–Fe", "distance_Å": 6.14, "neighbours": 2, "spins": "parallel", "J_meV": -0.4}]}, "ground_state": {"method": "r²SCAN+U", "program": "dft", "energy_above_hull_meV_per_atom": 22, "magnetic_order": "antiferromagnetic"}, "notes_on_the_results": {"notes": ["They are fitted to E = −Σ J e·e over pairs of unit vectors, so a positive J favours parallel spins. There are 6 couplings, out to 7.3 Å, which take in those of longer bonds. Of the couplings, 2 are too small to tell from none, and taken as none. The fit misses the energies by 0.10 meV per spin, where those energies span 12 meV per spin.", "All of one atom's couplings add up to: Fe +9.58 meV. In such a sum each counts as positive where it favours this order. In the model, parallel spins lie 11 meV per spin above this order, with the structure held.", "In the model this order is stable against every small turn, so no spiral, canting or other order lies lower.", "In one direction its order has next to no stiffness, since its layers or chains are hardly coupled or since couplings cancel, and a lone layer or chain of such spins never quite orders. So the Monte Carlo's figure is only an estimate: the temperature at which the order spreads across the finite sample that was simulated, or across one of its layers. Whether and where the real crystal orders would depend on its anisotropy and on quantum fluctuations, which are left out.", "The magnons are from linear spin-wave theory without anisotropy. The long waves' speed in the slowest direction couldn't be settled."]}, "run_times": {"this_property": ["r²SCAN+U single point, 12 runs (30 atoms, spin-polarised): from 7 s to 42 s (both of those: 24 k-points) on 16 vCPUs, summing to 3.0 min.", "r²SCAN+U single point, 2 runs (15 atoms, 48 k-points, spin-polarised): 24 to 30 s each on 4 vCPUs (Intel Xeon).", "UppASD, classical Heisenberg Monte Carlo temperature scan with the model's ground state and spin waves (4 spins and 16 couplings per cell, supercells of some thousands of spins): 38 s on 16 vCPUs (AMD EPYC).", "Together these used 63 vCPU-minutes."]}}